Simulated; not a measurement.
{"formula": "K2SrCu(NO2)6", "space_group": "Fmmm", "property": "orbital make-up of the electronic states", "method": {"name": "r²SCAN+U (U = 3 eV on Cu), with Löwdin's projections of the states", "program": "our DFT code", "known_error": "In our tests on eleven compounds of Cr to Ni, VASP's U, which acts on other orbitals than our DFT code's, gave the d states 1 to 9 points more of the valence edge, in one made the lowest empty state another band's, and moved the d states' centre up by up to 0.4 eV and the anion's p down by up to 0.6 in the five where those were compared, while another choice of orbitals often changes a share by 10 to 60% of itself."}, "notes": ["Our DFT code projects the states on free atoms' orbitals, made orthogonal by Löwdin's method, and our own script averages over energy, so counts and shares are approximate.", "A shell's centre is the mean energy of the middle 80% of its filled states, over all its element's atoms, and its marks are the means around their 10% and 90% points. Its count includes its share of the bonds, so a formally empty shell has one too.", "What a shell has below the lowest energy that is counted, as in the 2s bands of N, O and F, is left out, so its count can be short.", "Energies are from the valence-band top, and states are counted down to −12 eV, or −17 for K 3p. A shell may have gaps between its marks, so its centre is a mean and needn't be a level. Weight in a distant band can pull a mark far out, and the centre too.", "The U lowers the filled states of the shell that it acts on and raises the empty ones, so these figures depend on its size.", "The shares of the highest filled and the lowest empty state are means over any states that are degenerate with them. Those within 0.3 eV can differ, since a flatter band nearby can outweigh that state.", "The rest of the states lies in shells that aren't named, such as most elements' outer s, or in no orbital, as between the atoms. Most metals' empty p shells aren't projected on, so their neighbours' counts and shares take in part of that weight.", "The empty d shell of Sr is projected on for the shares, and not for the counts.", "The d shell of Sr is wide enough to take in part of the neighbours' states, so its weight in the filled states can be too high.", "The remaining notes are on the crystal's structure and ground state.", "In our tests on ten oxides and oxychlorides of divalent Cu, the gap in r²SCAN with a U missed measured ones by 0.4 eV on average, and was from 1.0 too narrow to 0.4 too wide.", "r²SCAN+U can choose the wrong magnetic order, or give one to a crystal that really has none."], "caution": "The crystal's structure or ground state is in some doubt; see the notes after the results.", "structure": {"cell": {"a": 10.387, "b": 10.422, "c": 10.905}, "sites": [["K", "8f", 0.25, 0.25, 0.25], ["Sr", "4a", 0, 0, 0], ["Cu", "4b", 0, 0, 0.5], ["N", "8g", 0.3035, 0, 0], ["N", "8h", 0, 0.3035, 0], ["N", "8i", 0, 0, 0.2876], ["O", "16m", 0, 0.102, 0.2268], ["O", "16n", 0.2418, 0, 0.0977], ["O", "16o", 0.1026, 0.242, 0]], "relaxed_in": "r²SCAN+U (U = 3 eV on Cu)", "starting_structure": "a measured one from the Crystallography Open Database"}, "values": {"filled_shells": {"K 3p": {"electrons_per_atom": 6.0, "centre_eV": -13.05, "lower_mark_eV": -13.1, "upper_mark_eV": -13.0}, "Cu 3d": {"electrons_per_atom": 9.4, "centre_eV": -3.89, "lower_mark_eV": -5.7, "upper_mark_eV": -2.4}, "N 2p": {"electrons_per_atom": 2.5, "centre_eV": -7.51, "lower_mark_eV": -9.0, "upper_mark_eV": -3.0}, "O 2p": {"electrons_per_atom": 4.4, "centre_eV": -4.59, "lower_mark_eV": -9.0, "upper_mark_eV": -1.7}}, "shares_within_0.3_eV_of_the_valence_band_top_percent": {"O 2p": 42, "N 2p": 22, "Cu 3d": 16, "Sr 4d": 2, "the rest": 18}, "shares_within_0.3_eV_of_the_conduction_band_bottom_percent": {"Cu 3d": 50, "O 2p": 17, "N 2p": 16, "Sr 4d": 1, "the rest": 17}, "shares_of_the_highest_filled_state_percent": {"O 2p": 42, "N 2p": 21, "Cu 3d": 18, "Sr 4d": 1, "the rest": 18}, "shares_of_the_lowest_empty_state_percent": {"Cu 3d": 51, "N 2p": 16, "O 2p": 15, "Sr 4d": 2, "the rest": 16}}, "ground_state": {"method": "r²SCAN+U", "program": "our DFT code", "energy_above_hull_meV_per_atom": 139, "magnetic_order": "antiferromagnetic"}, "notes_on_the_results": {"notes": ["The highest energy at which K 3p holds most of the states is −12.98 eV, and the next band begins 0.60 eV above that.", "The remaining notes are on the crystal's structure and ground state.", "The spins lie 7.4 Å or more apart and hardly couple, so they would be paramagnetic at all but the lowest temperatures.", "The electrons with a U may settle in several states, and this is the lowest that a search found in this cell."]}, "run_times": {"this_property": ["Our DFT code, r²SCAN+U single point with density of states, 2 runs (44 atoms, 48 k-points, 384-point k-mesh for the density of states, spin-polarised): 1.9 to 2.0 min each on 16 vCPUs (AMD EPYC).", "Of these, the runs added for the analysis of the shells (methods run: r²SCAN+U) used 30 vCPU-minutes.", "Of these, the runs added for the analysis of the band edges (methods run: r²SCAN+U) used 32 vCPU-minutes.", "A calculation may also rest on runs that weren't added for it."]}}